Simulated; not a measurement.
{"formula": "NaBa2LaF8", "space_group": "I-4m2", "property": "relaxed structure and formation energy", "method": {"name": "r²SCAN", "program": "dft", "known_error": "On oxides and halides in our tests, it missed measured formation enthalpies by 0.07 eV per atom and volumes by 1% on average. Its competing phases and elements may have used any of our builds. Put on one zero, their energies agreed within 0.13 meV per atom in nine of ten, but about one magnetic run in fifty ended in another state."}, "notes": ["A learned potential took the relaxation's first steps, and DFT finished it. No distortion of lower symmetry was looked for, except any that an order of spins or orbitals brings, so the crystal may be unstable against one.", "The hull is built from a list of measured and predicted phases of these elements, in the same method. Most of those were relaxed by a learned potential and then loosely by DFT, which in a few left the potential's cell as it was.", "A label such as Ba1 counts that element's sites, in the structure's order.", "The formation energy is relative to bcc Na, bcc Ba, double hcp La and F₂ molecules.", "Our list of phases has no other structure of this formula, so none was compared.", "The gap of a halide in r²SCAN is typically 25 to 35% too narrow, by our tests."], "structure": {"cell": {"a": 5.976, "c": 11.861}, "sites": [["Na", "2a", 0, 0, 0], ["Ba", "2b", 0, 0, 0.5], ["Ba", "2c", 0, 0.5, 0.25], ["La", "2d", 0, 0.5, 0.75], ["F", "16j", 0.2315, 0.2609, 0.8698]], "relaxed_in": "r²SCAN", "before_relaxation": {"source": "a calculated one from the Alexandria database", "space_group": "I-4m2", "cell": {"a": 6.038, "c": 12.027}, "sites": [["Na", "2a", 0, 0, 0], ["Ba", "2b", 0, 0, 0.5], ["Ba", "2c", 0, 0.5, 0.25], ["La", "2d", 0, 0.5, 0.75], ["F", "16j", 0.2309, 0.2626, 0.869]]}}, "values": {"formation_energy_eV_per_atom": -4.052, "energy_above_hull_meV_per_atom": 44, "cohesive_energy_eV_per_atom": 5.39, "band_gap_eV": 7.41, "gap_is_direct": true, "least_direct_gap_eV": 7.41, "density_g_per_cm3": 4.61, "volume_Å3_per_atom": 17.65, "magnetic_order": "none", "dimensions_of_bonding": 3, "is_polar": false, "nearest_neighbours_Å": {"La–F": 2.44, "Na–F": 2.59, "Ba–F": 2.65}, "neighbours": {"Na": "8 F at 2.59 Å [NaF₈ cube]", "Ba1": "8 F at 2.65 Å [BaF₈ cube]", "Ba2": "8 F at 2.65 Å [BaF₈ cube]", "La": "8 F at 2.44 Å [LaF₈ cube]", "F": "1 La at 2.44 Å, 1 Na at 2.59 Å and 2 Ba at 2.65 Å"}, "lowest_mixture_of_other_formulas": [{"formula": "Ba4La3F17", "space_group": "P1", "share_of_atoms": 0.667, "formation_energy_eV_per_atom": -4.361, "structure_is_by_analogy": true}, {"formula": "BaF2", "space_group": "Fm-3m", "share_of_atoms": 0.167, "formation_energy_eV_per_atom": -4.183, "structure_is_from": "the Materials Project"}, {"formula": "NaF", "space_group": "Fm-3m", "share_of_atoms": 0.167, "formation_energy_eV_per_atom": -2.951, "structure_is_from": "the Materials Project"}], "energy_above_that_mixture_meV_per_atom": 44}, "notes_on_the_results": {"notes": ["Through its 8 F, Na shares edges with 8 Ba and 4 La. Through its 8 F, each Ba shares edges with 4 Na, 4 Ba and 4 La. Through its 8 F, La shares edges with 4 Na and 8 Ba.", "No moments survive from a start with parallel spins.", "The band gap is direct, at the zone-boundary point k = (0.5, 0, 0.5). Here k is in the reciprocal axes of the conventional cell."]}, "run_times": {"relaxation_and_ground_state": ["The learned potential PET-MAD, first guess at the structure, which DFT may not use (12 atoms): 15 s on 4 vCPUs (AMD EPYC).", "r²SCAN single point, 2 runs (12 atoms): 22 s (200 k-points) and 24 s (75 k-points, spin-polarised) on 4 vCPUs (Intel Xeon).", "r²SCAN relaxation (12 atoms, 75 k-points, 5 steps): 27 s on 4 vCPUs (Intel Xeon).", "r²SCAN single point with band energies, 3 runs (12 atoms, 75 k-points): from 22 s (bands at 21 k-points) to 36 s (bands at 50 k-points) on 4 vCPUs (Intel Xeon), summing to 85 s.", "Together these used 12 vCPU-minutes."]}}